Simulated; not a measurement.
{"formula": "SrAg2ZnF8", "space_group": "P-1", "property": "relaxed structure and formation energy", "method": {"name": "r²SCAN", "program": "dft", "known_error": "On oxides and halides in our tests, it missed measured formation enthalpies by 0.07 eV per atom and volumes by 1% on average. Its competing phases and elements may have used any of our builds. Put on one zero, their energies agreed within 0.13 meV per atom in nine of ten, but about one magnetic run in fifty ended in another state."}, "notes": ["A learned potential took the relaxation's first steps, and DFT finished it. No distortion of lower symmetry was looked for, except any that an order of spins or orbitals brings, so the crystal may be unstable against one.", "The hull is built from a list of measured and predicted phases of these elements, in the same method. Most of those were relaxed by a learned potential and then loosely by DFT, which in a few left the potential's cell as it was.", "In our tests the cohesive energies of 22 transition metals missed by 0.4 eV per atom on average, and a compound carries its elements' errors in proportion.", "A label such as F1 counts that element's sites, in the structure's order.", "Our list of phases has no other structure of this formula, so none was compared.", "Its gap is called direct or indirect in the zone of the magnetic cell, which is twice as large as the crystal's primitive cell and folds its bands.", "r²SCAN can choose the wrong magnetic order, or give one to a crystal that really has none."], "caution": "Some of these results are doubtful; see the notes after them.", "values": {"formation_energy_eV_per_atom": -2.32, "energy_above_hull_meV_per_atom": 60, "cohesive_energy_eV_per_atom": 3.66, "band_gap_eV": 1.13, "gap_is_direct": true, "least_direct_gap_eV": 1.13, "density_g_per_cm3": 5.11, "volume_Å3_per_atom": 14.11, "magnetic_order": "antiferromagnetic", "kind_of_order_is_decided_in_this_method": true, "net_moment_μB_per_formula_unit": 0.0, "dimensions_of_bonding": 3, "is_polar": false, "nearest_neighbours_Å": {"Zn–F": 2.0, "Ag–F": 2.08, "Sr–F": 2.42}, "neighbours": {"Ag": "6 F (4 at 2.08 to 2.13 and 2 at 2.58 to 2.69 Å) [1 more F at 3.03 Å]", "Sr": "8 F (2 at 2.42, 4 at 2.48 and 2 at 2.74 Å)", "Zn": "6 F (2 at 2.00, 2 at 2.07 and 2 at 2.10 Å) [ZnF₆ octahedron, angles 78 to 102°]", "F1 and F2": "1 Zn at 2.07 to 2.10 Å, 1 Ag at 2.12 to 2.13 Å (Zn–F–Ag 120 to 135°) and 1 Sr at 2.48 Å", "F3": "1 Zn at 2.00 Å and 2 Ag at 2.08 and 2.58 Å", "F4": "2 Ag at 2.10 and 2.69 Å and 2 Sr at 2.42 and 2.74 Å"}, "shortest_distances_of_other_pairs_Å": {"Ag–Ag": 3.44, "Ag–Zn": 3.65, "Sr–Zn": 3.72, "Ag–Sr": 3.73}, "lowest_mixture_of_other_formulas": [{"formula": "SrAgF4", "space_group": "I4/mcm", "share_of_atoms": 0.5, "formation_energy_eV_per_atom": -2.799, "structure_is_by_analogy": true}, {"formula": "AgF2", "space_group": "Pbca", "share_of_atoms": 0.25, "formation_energy_eV_per_atom": -1.328, "structure_is_from": "the Materials Project"}, {"formula": "ZnF2", "space_group": "P4_2/mnm", "share_of_atoms": 0.25, "formation_energy_eV_per_atom": -2.591, "structure_is_from": "the Materials Project"}], "energy_above_that_mixture_meV_per_atom": 60}, "structure": {"cell": {"a": 4.373, "b": 5.242, "c": 7.431, "alpha": 84.18, "beta": 90.22, "gamma": 87.61}, "sites": [["Ag", "2i", 0.4755, 0.4891, 0.2697], ["Sr", "1a", 0, 0, 0], ["Zn", "1b", 0, 0, 0.5], ["F", "2i", 0.1198, 0.7671, 0.3007], ["F", "2i", 0.1343, 0.766, 0.7356], ["F", "2i", 0.3532, 0.2307, 0.4852], ["F", "2i", 0.4443, 0.2599, 0.9619]], "relaxed_in": "r²SCAN", "before_relaxation": {"source": "a calculated one from the Alexandria database", "space_group": "P-1", "cell": {"a": 4.619, "b": 5.331, "c": 7.477, "alpha": 83.75, "beta": 88.92, "gamma": 87.01}, "sites": [["Ag", "2i", 0.4788, 0.4886, 0.2688], ["Sr", "1a", 0, 0, 0], ["Zn", "1b", 0, 0, 0.5], ["F", "2i", 0.143, 0.7778, 0.2967], ["F", "2i", 0.1481, 0.7737, 0.7352], ["F", "2i", 0.3314, 0.2358, 0.485], ["F", "2i", 0.4123, 0.2659, 0.9638]]}}, "notes_on_the_results": {"notes": ["Through its 6 F, Ag shares edges with 2 Ag and 2 Sr, and corners with 2 Sr and 4 Zn. Through its 8 F, Sr shares edges with 4 Ag, 2 Sr and 2 Zn, and corners with 4 Ag. Through its 6 F, Zn shares edges with 2 Sr, and corners with 8 Ag.", "The formation energy is relative to fcc Ag, fcc Sr (ferromagnetic in r²SCAN, unlike the real metal; the moments lower that metal by about 8 meV per Sr atom), hcp Zn and F₂ molecules.", "Without a U, the gap in r²SCAN of a compound with moments on an open d shell can be several times too narrow."]}, "run_times": {"relaxation_and_ground_state": ["The learned potential PET-MAD, first guess at the structure, which DFT may not use (12 atoms): 17 s on 4 vCPUs (AMD EPYC).", "r²SCAN single point, 2 runs (12 atoms): 13 s (112 k-points, light settings) and 22 s (60 k-points, spin-polarised) on 4 vCPUs (AMD EPYC).", "r²SCAN single point, 24 runs (spin-polarised): from 8 s (12 atoms, 112 k-points, light settings) to 30 s (24 atoms, 120 k-points) on 16 vCPUs, summing to 5.1 min.", "r²SCAN relaxation (12 atoms, 112 k-points, spin-polarised, 7 steps): 19 s on 16 vCPUs (AMD EPYC).", "r²SCAN single point with band energies, 2 runs (24 atoms, 120 k-points, spin-polarised): 37 s (bands at 31 k-points) and 59 s (bands at 109 k-points) on 16 vCPUs (AMD EPYC).", "Together these used 1.9 vCPU-hours."]}}